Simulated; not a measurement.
{"formula": "C11H15BINO4", "space_group": "P2_1", "property": "Bader charges", "method": {"name": "r²SCAN+rVV10, with Bader's analysis of the density", "program": "our DFT code", "known_error": "In our tests on over 100 crystals, our DFT code's and VASP's mean charges of an element differed by 0.01 e in the median, and by about 0.3 e at most, in perchlorates, where our DFT code's match a calculation with all the electrons."}, "notes": ["Sites are numbered by element in the order of the structure's list, and are given only where an element's atoms differ by 0.05 e or more.", "A Bader charge is not an oxidation state: in a salt it's usually smaller, and in an alloy it also counts how the atoms share the space.", "Our own script averages the atoms' charges, and gives any maximum of the density on a bond between two like atoms of a non-metal or metalloid to those atoms.", "The values leave out spin–orbit coupling.", "The remaining notes are on the crystal's structure and ground state.", "In a crystal of molecules, the gap in r²SCAN+rVV10 was typically 35 to 45% narrower than by G₀W₀ in our tests."], "structure": {"cell": {"a": 6.433, "b": 7.425, "c": 13.503, "beta": 98.89}, "sites": [["C", "2a", 0.0189, 0, 0.1302], ["C", "2a", -0.0071, 0.1221, 0.2193], ["C", "2a", 0.0228, 0.1156, 0.7322], ["C", "2a", 0.0774, 0.744, 0.4306], ["C", "2a", 0.1316, 0.6491, 0.3495], ["C", "2a", 0.1263, 0.3056, 0.569], ["C", "2a", 0.1539, 0.5278, 0.9585], ["C", "2a", 0.2187, 0.1729, 0.2626], ["C", "2a", 0.2291, 0.1777, 0.7357], ["C", "2a", 0.2768, 0.2729, 0.6526], ["C", "2a", 0.3189, 0.2014, 0.169], ["H", "2a", -0.0185, 0.0436, 0.7964], ["H", "2a", 0.024, 0.8589, 0.1517], ["H", "2a", 0.0897, 0.5523, 0.7276], ["H", "2a", 0.097, 0.7427, 0.807], ["H", "2a", 0.167, 0.3789, 0.5054], ["H", "2a", 0.2142, 0.0783, 0.0277], ["H", "2a", 0.2921, 0.6051, 0.3494], ["H", "2a", 0.227, 0.293, 0.3095], ["H", "2a", 0.2644, 0.3261, 0.1308], ["H", "2a", 0.2925, 0.663, 0.1166], ["H", "2a", 0.3301, 0.9383, 0.1174], ["H", "2a", 0.2962, 0.0625, 0.3076], ["H", "2a", 0.4354, 0.3228, 0.6527], ["H", "2a", 0.49, 0.1958, 0.1788], ["H", "2a", 0.4801, 0.0022, 0.9547], ["B", "2a", 0.4018, 0.1381, 0.8283], ["O", "2a", 0.1039, 0.6095, 0.0332], ["O", "2a", 0.3325, 0.4695, 0.9488], ["O", "2a", 0.4023, 0.7107, 0.1715], ["O", "2a", 0.357, 0.0234, 0.9013], ["N", "2a", 0.2311, 0.0479, 0.1031], ["I", "2a", 0.3115, 0.7983, 0.5537]], "relaxed_in": "r²SCAN+rVV10", "starting_structure": "a measured one from the Crystallography Open Database"}, "values": {"mean_charges_e": {"C": 0.11, "H": 0.2, "B": 2.31, "O": -1.37, "N": -1.09, "I": 0.09}, "charges_of_unlike_sites_e": {"C1": 0.24, "C2": 0.0, "C3": -0.05, "C4": -0.29, "C5": -0.01, "C6": 0.0, "C7": 1.77, "C8": 0.01, "C9": -0.62, "C10": -0.05, "C11": 0.26, "H1": 0.07, "H2": 0.1, "H3": 0.06, "H4": 0.03, "H5": 0.07, "H6": 0.5, "H7": 0.06, "H8": 0.03, "H9": 0.06, "H10": 0.64, "H11": 0.5, "H12": 0.02, "H13": 0.05, "H14": 0.08, "H15": 0.64, "O1": -1.28, "O2": -1.28, "O3": -1.47, "O4": -1.47}, "mean_basin_volumes_Å3": {"C": 9.7, "H": 5.2, "B": 2.0, "O": 17.7, "N": 10.6, "I": 47.8}}, "ground_state": {"method": "r²SCAN+rVV10", "program": "our DFT code", "energy_above_hull_meV_per_atom": 186, "magnetic_order": "none"}, "notes_on_the_results": {"notes": ["The remaining notes are on the crystal's structure and ground state.", "Its volume ends 7% smaller than in the measured structure from which it began. The calculation leaves out thermal and zero-point expansion."]}, "run_times": {"this_property": ["Our DFT code, r²SCAN+rVV10 single point with Bader charges (66 atoms, 75 k-points): 56 s on 16 vCPUs (Intel Xeon)."]}}